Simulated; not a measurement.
{"formula": "LiAsSe2", "space_group": "Cc", "property": "self-trapping of a carrier as a small polaron", "of": {"carrier": "electron"}, "method": {"name": "r²SCAN supercell at one k-point, searched from several distortions in PBEsol, with the carrier's self-interaction avoided by taking its energy from an orbital of the distorted, neutral cell and its forces from a run with a twentieth of it", "program": "VASP 6.6.1, with our DFT code for the permittivities", "known_error": "In 34 cases in oxides and halides, of which only three were free holes, it agreed with measurement on whether a carrier traps itself."}, "notes": ["A starting distortion around a single atom was calculated for As, and for no other element."], "caution": "The crystal's structure or ground state is in some doubt; see the notes after the results.", "structure": {"cell": {"a": 12.48, "b": 5.612, "c": 5.637, "beta": 112.72}, "sites": [["Li", "4a", 0, 0.2323, 0], ["As", "4a", 0.2155, 0.283, 0.6711], ["Se", "4a", 0.0136, 0.2634, 0.5193], ["Se", "4a", 0.2574, 0.2869, 0.2768]], "relaxed_in": "r²SCAN", "starting_structure": "a measured one from the Crystallography Open Database"}, "values": {"trapping_energy_eV": 0.0}, "ground_state": {"method": "r²SCAN", "program": "our DFT code", "energy_above_hull_meV_per_atom": 0, "magnetic_order": "none"}, "notes_on_the_results": {"notes": ["The supercell has 48 atoms, and its images lie 10.7 Å apart. In that cell, at one mean-value k-point, away from Γ, VASP relaxed two starting distortions with PBEsol, in which none bound the electron, and then the likeliest of them with r²SCAN. In r²SCAN, at that k-point, the undistorted cell's lowest empty orbital is 58% on As and 39% on Se, counting only what lies within spheres about the atoms, which would miss much of it if it is s-like.", "No self-trapped electron was found. From the likeliest starting structure it spread too far to count as localised in both functionals, even when the forces that it exerts on the atoms were artificially increased. So the trapping energy is given as 0. A large polaron, wider than the cell, isn't ruled out.", "The remaining notes are on the crystal's structure and ground state.", "Learned potentials relaxed some other structures of this formula and put them higher, and DFT didn't calculate them, so one may still be lower.", "At its size, the gap in r²SCAN is typically 20 to 40% too narrow, by our tests, and can be under half the real one."]}, "run_times": {"this_property": ["Our DFT code, r²SCAN single point (8 atoms, 48 k-points): 11 s on 4 vCPUs (AMD EPYC).", "Our DFT code, r²SCAN DFPT Γ-point phonons, permittivity and Born charges with their ground state (8 atoms, 128 k-points, 432-point k-mesh for the density and further k-points of its own for the field's response): 2.6 min on 16 vCPUs (AMD EPYC)."]}}